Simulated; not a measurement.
{"property": "how strain changes a hop's barrier", "host": "bcc Ta", "formula": "Ta", "defect": "an interstitial C", "symbol": "C_i", "method": "Plane-wave PAW DFT, in a supercell of 128 sites with 4×4×4 k-points, Methfessel–Paxton smearing of 0.2 eV and the defect's own symmetry, at 0 K and without vibrations, dispersion or spin–orbit coupling. The starts are the lowest form and the highest saddle of the lowest path for long-range travel that a search with elastic bands had found in r²SCAN, without strain and with an older build. PBEsol relaxed the atoms to 0.005 eV/Å without strain, and to 0.01 at each strain of the series. The saddle, to twice those forces, came from a minimum-mode search on 2×2×2 k-points that tested its curvature and order once but not its ends, and was mostly followed by relaxations across that mode and our own Newton steps along it. r²SCAN and RPBE each moved the atoms again, without strain. Each method has its own lattice and elastic constants, and its cutoff's middle is 390 eV in PBEsol, 450 eV in r²SCAN and 390 eV in RPBE. Each relaxed cell was searched for lower electronic states of that symmetry. A strained one starts from the unstrained structure and magnetic order, so another form may come lower under strain. Dipoles come from the stress less the perfect supercell's, averaged over the defect's own symmetry.", "known_error": "This kind missed its check against measurements. The main methods missed five measured migration volumes, all small and four of them in metals, by 93% of their mean size on average, and one in its sign. PBEsol came within 15% on average of ten activation volumes of diffusion in Cu, Ag, Au and Al, but those are mostly the vacancy's formation. Five interstitials' anisotropies at rest in bcc metals came within 4% on average, though four were measured only as one range. No compound or saddle's anisotropy was checked. The k-mesh suits the barrier and the migration volume, in which its error mostly cancels, but is coarse for each state's own relaxation volume and dipole. ", "definitions": "Strain and stress are positive in tension. The conventional cell's a lies along x and its b in the plane of x and y, and tensors are listed as xx, yy, zz, yz, xz and xy. The elastic dipole is minus the formation energy's slope in the strain, with the atoms' chemical potentials fixed. The relaxation volume is that energy's slope in the pressure, where 1 Å³ is 6.24 meV/GPa. It's the crystal's change of volume at a fixed number of sites. An atom's listed neighbours are only its nearest, and may leave out bonds that are over about a tenth longer. The barrier is the saddle's energy over the lowest form's, which needn't lie beside it, and leaves out the defect's formation. The migration dipole is the saddle's less the mean over the lowest form's orientations, and a positive migration volume means that pressure raises the barrier. Under biaxial strain the crystal is a film on the named plane with a free face, and under uniaxial stress a bar along the named direction with free sides, both by linear elasticity. Slopes are for the printed orientation under each equivalent plane or direction. The series takes at each sign the one that lowers the energy most, as if the defect could turn, and does so for the form and the saddle separately, so it gives the easiest copy of this hop, which needn't be enough for long-range travel. The barrier's slopes hold only while a strain splits the lowest form's orientations by less than kT.", "notes": [], "host_crystal": {"space_group": "Im-3m", "a_b_c_Å": {"PBEsol": [3.281, 3.281, 3.281], "r²SCAN": [3.304, 3.304, 3.304], "RPBE": [3.339, 3.339, 3.339]}, "volume_per_atom_Å3": {"PBEsol": 17.65, "r²SCAN": 18.04, "RPBE": 18.61}, "bulk_modulus_GPa": {"PBEsol": 206, "r²SCAN": 201, "RPBE": 186}, "elastic_constants_in_PBEsol_GPa": {"C11": 286, "C12": 166, "C44": 77}}, "lowest_form": {"structure_in_PBEsol": {"point_group_within_0.04_Å": "4/mmm", "in_words": "One C lies between the sites, with 2 Ta at 2.04 Å and 4 Ta at 2.21 Å. The host's other largest moves are Ta by 0.40 Å and Ta by 0.40 Å.", "nearest_atoms_Å": ["C 0.00 0.00 0.00", "Ta 0.00 2.04 0.00", "Ta 0.00 -2.04 0.00", "Ta 1.56 0.00 1.56", "Ta -1.56 0.00 1.56", "Ta -1.56 0.00 -1.56", "Ta 1.56 0.00 -1.56"]}, "Bader_charges_and_volumes_in_PBEsol": "C -1.87 e and 10.1 Å³", "elastic_dipole_eV": {"PBEsol": [7.2, 16.5, 7.2, 0.0, 0.0, 0.0], "r²SCAN": [7.2, 15.9, 7.2, 0.0, 0.0, 0.0], "RPBE": [6.5, 15.0, 6.5, 0.0, 0.0, 0.0]}, "relaxation_volume_Å3": {"PBEsol": 8.0, "r²SCAN": 8.0, "RPBE": 8.0}}, "saddle": {"structure_in_PBEsol": {"point_group_within_0.04_Å": "-42m", "in_words": "One C lies between the sites, with 4 Ta at 2.04 Å.", "nearest_atoms_Å": ["C 0.00 0.00 0.00", "Ta 1.85 0.00 0.86", "Ta -1.85 0.00 0.86", "Ta 0.00 1.85 -0.86", "Ta 0.00 -1.85 -0.86"]}, "Bader_charges_and_volumes_in_PBEsol": "C -1.65 e and 10.7 Å³", "elastic_dipole_eV": {"PBEsol": [14.3, 14.3, 5.9, 0.0, 0.0, 0.0], "r²SCAN": [14.0, 14.0, 6.0, 0.0, 0.0, 0.0], "RPBE": [13.1, 13.1, 6.0, 0.0, 0.0, 0.0]}, "relaxation_volume_Å3": {"PBEsol": 8.9, "r²SCAN": 9.0, "RPBE": 9.3}}, "hop": {"largest_moves_between_its_ends": "C by (0.0, 0.0, 1.6) Å", "barrier_eV": {"PBEsol": 1.61, "r²SCAN": 1.6, "RPBE": 1.53}, "migration_dipole_eV": {"PBEsol": [4.0, 4.0, -4.3, 0.0, 0.0, 0.0], "r²SCAN": [3.9, 3.9, -4.1, 0.0, 0.0, 0.0], "RPBE": [3.8, 3.8, -3.3, 0.0, 0.0, 0.0]}, "migration_volume_Å3": {"PBEsol": 1.0, "r²SCAN": 1.0, "RPBE": 1.2}, "slopes_of_the_barrier": {"meV_per_%_of_biaxial_strain": {"(1 1 0), (1 -1 0)": {"PBEsol": 45, "r²SCAN": 43, "RPBE": 34}, "(1 0 -1), (1 0 1), (0 1 -1), (0 1 1)": {"PBEsol": -40, "r²SCAN": -39, "RPBE": -38}}, "meV_per_%_of_strain_under_uniaxial_stress": {"[1 0 0], [0 1 0]": {"PBEsol": -41, "r²SCAN": -40, "RPBE": -36}, "[0 0 1]": {"PBEsol": 73, "r²SCAN": 71, "RPBE": 62}}}, "classical_rates_with_an_assumed_prefactor_of_1e13_per_s": {"at_400_°C": {"log10_of_hops_per_s": {"PBEsol": 0.9, "r²SCAN": 1.0, "RPBE": 1.6}, "factor_at_1_GPa_of_pressure": {"PBEsol": 0.9, "r²SCAN": 0.9, "RPBE": 0.87}, "range_of_the_methods_in_decades": 0.6}}}, "agreement_of_the_methods": "Each of the defect's volumes and slopes has 3 methods. Of the 7 that aren't close to zero, they agree on every sign, and their range is a median 12% of the largest size.", "series_in_PBEsol": {"hydrostatic_pressure": {"volume_change_%": [-1.5, 0.0, 1.5], "pressure_GPa": [3.18, 0.0, -3.0], "lowest_form": {"mean_distance_from_C_to_its_6_nearest_Ta_Å": [2.146, 2.153, 2.161]}, "saddle": {"mean_distance_from_C_to_its_4_nearest_Ta_Å": [2.039, 2.045, 2.052]}, "barrier_eV": [1.631, 1.613, 1.594]}, "biaxial_strain_on_(1 1 0)_unless_another_is_named": {"strain_%": [-2.0, -1.0, 0.0, 1.0, 2.0], "stress_GPa": [-6.45, -3.11, 0.0, 2.81, 5.25], "volume_change_per_unit_strain": 0.96, "lowest_form": {"plane": ["(1 1 0)", "(1 1 0)", null, "(1 0 -1)", "(1 0 -1)"], "mean_distance_from_C_to_its_6_nearest_Ta_Å": [2.143, 2.148, 2.153, 2.157, 2.161]}, "saddle": {"plane": ["(1 1 0)", "(1 1 0)", null, "(1 0 -1)", "(1 0 -1)"], "mean_distance_from_C_to_its_4_nearest_Ta_Å": [2.051, 2.048, 2.045, 2.053, 2.061]}, "barrier_eV": [1.581, 1.599, 1.613, 1.629, 1.631]}, "uniaxial_stress_along_[1 0 0]_unless_another_is_named": {"strain_%": [-1.0, 0.0, 1.0], "stress_GPa": [-1.66, 0.0, 1.61], "volume_change_per_unit_strain": 0.26, "lowest_form": {"direction": ["[1 0 0]", null, "[0 1 0]"], "mean_distance_from_C_to_its_6_nearest_Ta_Å": [2.152, 2.153, 2.154]}, "saddle": {"direction": ["[0 0 1]", null, "[1 0 0]"], "mean_distance_from_C_to_its_4_nearest_Ta_Å": [2.052, 2.045, 2.05]}, "barrier_eV": [1.579, 1.613, 1.658]}}, "run_times": ["PBEsol relaxation and search for lower states of the perfect supercell, in the DFT code (128 atoms): 106 s on 32 vCPUs (AMD EPYC).", "PBEsol relaxation and search for lower states, in the DFT code (129 atoms): 904 s on 32 vCPUs (AMD EPYC 9755).", "PBEsol relaxations and searches for lower states under strain of the perfect supercell, in the DFT code, 6 runs (128 atoms): 295 to 2,877 s each on 32 vCPUs (AMD EPYC, Intel Xeon).", "PBEsol relaxations and searches for lower states under strain, in the DFT code, 3 runs (129 atoms): 944 to 2,215 s each on 32 vCPUs (AMD EPYC, Intel Xeon).", "PBEsol saddle search, in the DFT code (129 atoms): 1,420 s on 32 vCPUs (AMD EPYC 9755).", "PBEsol saddle search and search for lower states, in the DFT code (129 atoms): 1,186 s on 32 vCPUs (Intel Xeon).", "PBEsol saddle searches and searches for lower states under strain, in the DFT code, 3 runs (129 atoms): 704 to 12,664 s each on 32 vCPUs (AMD EPYC, Intel Xeon).", "r²SCAN relaxation and search for lower states of the perfect supercell, in the DFT code (128 atoms): 153 s on 32 vCPUs (AMD EPYC).", "r²SCAN relaxation and search for lower states, in the DFT code (129 atoms): 1,899 s on 32 vCPUs (AMD EPYC 9755).", "r²SCAN saddle search and search for lower states, in the DFT code (129 atoms): 744 s on 32 vCPUs (Intel Xeon).", "RPBE relaxation and search for lower states of the perfect supercell, in the DFT code (128 atoms): 99 s on 32 vCPUs (AMD EPYC).", "RPBE relaxation and search for lower states, in the DFT code (129 atoms): 969 s on 32 vCPUs (AMD EPYC 9755).", "RPBE saddle search and search for lower states, in the DFT code (129 atoms): 832 s on 32 vCPUs (Intel Xeon)."]}